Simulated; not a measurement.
{"formula": "NbCrB3", "space_group": "Cmcm", "property": "orbital make-up of the electronic states", "method": {"name": "r²SCAN, with Löwdin's projections of the states", "program": "our DFT code", "known_error": "In our tests on 61 crystals, our DFT code and VASP agreed within 0.05 eV on a centre and 1 point on a share nine times in ten, but another choice of orbitals often changes a share by 10 to 60% of itself, and typically moves a centre by 0.1 eV, or by 0.3 for an early metal's d and 0.7 for a metal's p."}, "notes": ["Our DFT code projects the states on free atoms' orbitals, made orthogonal by Löwdin's method, and our own script averages over energy, so counts and shares are approximate.", "A shell's centre is the mean energy of the middle 80% of its filled states, over all its element's atoms, and its marks are the means around their 10% and 90% points. Its count includes its share of the bonds, so a formally empty shell has one too.", "Energies are from the Fermi level, and states are counted down to −17 eV. A shell may have gaps between its marks, so its centre is a mean and needn't be a level. Weight in a distant band can pull a mark far out, and the centre too.", "Densities of states are of both spins, and are converged to about 5%, except beside narrow peaks and in dips. Those at the Fermi level are averaged over about 0.1 eV, so beside a steep edge they take in its tail.", "The rest of the states lies in shells that aren't named, such as most elements' outer s, or in no orbital, as between the atoms. Most metals' empty p shells aren't projected on, so their neighbours' counts and shares take in part of that weight.", "The remaining notes are on the crystal's structure and ground state.", "r²SCAN puts the magnetic metals Cr, Fe and Co too low in energy beside many of their compounds, so one that has been made can seem unstable, most of all where that element is among its competing phases.", "A non-collinear magnetic order, of which none was calculated, may be lower.", "r²SCAN can give a metal moments that are too large, or that the real one lacks, and can choose the wrong order."], "values": {"filled_shells": {"Nb 4d": {"electrons_per_atom": 4.1, "centre_eV": -4.42, "lower_mark_eV": -9.9, "upper_mark_eV": -0.9}, "Cr 3d": {"electrons_per_atom": 5.0, "centre_eV": -2.34, "lower_mark_eV": -5.6, "upper_mark_eV": -0.4}, "B 2p": {"electrons_per_atom": 2.5, "centre_eV": -5.43, "lower_mark_eV": -10.0, "upper_mark_eV": -2.6}}, "states_at_the_fermi_level_per_eV_per_atom": 0.36, "mean_states_per_eV_per_atom_in_ranges_from_the_fermi_level": {"−1.5 to 0 eV": 0.37, "−0.3 to 0 eV": 0.41, "0 to 0.3 eV": 0.29, "0 to 1.5 eV": 0.38}, "shares_at_the_fermi_level_percent": {"Cr 3d": 59, "Nb 4d": 26, "B 2p": 13, "the rest": 2}, "states_at_the_fermi_level_per_eV_per_atom_of_its_element": {"Nb 4d": 0.47, "Cr 3d": 1.05, "B 2p": 0.075}}, "structure": {"cell": {"a": 3.247, "b": 18.464, "c": 3.032}, "sites": [["Nb", "4c", 0, 0.0735, 0.25], ["Cr", "4c", 0, 0.7948, 0.25], ["B", "4c", 0, 0.3754, 0.25], ["B", "4c", 0, 0.4755, 0.25], ["B", "4c", 0, 0.6758, 0.25]], "relaxed_in": "r²SCAN", "starting_structure": "a guess, made by putting other elements into a known structure and scaling its cell"}, "ground_state": {"method": "r²SCAN", "program": "our DFT code", "energy_above_hull_meV_per_atom": 4, "magnetic_order": "antiferromagnetic"}, "notes_on_the_results": {"notes": ["Within 1.5 eV of the Fermi level the density of states, per eV and atom and averaged over about 0.1 eV, is highest (0.55) at +1.40 eV. Within 1.5 eV of the Fermi level it is lowest (0.26) at −1.15 eV."]}, "run_times": {"this_property": ["Our DFT code, r²SCAN single point with density of states (20 atoms, 726 k-points, 4,851-point k-mesh for the density of states, spin-polarised): 5.6 min on 16 vCPUs (AMD EPYC)."]}}